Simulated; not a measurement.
{"formula": "FeCr2S4", "space_group": "Fd-3m", "property": "relaxed structure and ground state", "method": {"name": "PBE+D3", "program": "dft", "in_general": "The crystal is relaxed with density functional theory in a plane-wave PAW code, using PBE+D3, with spin. That is PBE, a GGA functional, with the D3(BJ) correction for dispersion forces. DFT starts from a learned potential's guess (PET-MAD or PET-OMat) where that lies near the starting structure, and from the starting structure too where the guess goes far. A few collinear magnetic orders are tried wherever a moment survives, and the relaxation keeps the starting symmetry unless such an order lowers it. All this is at 0 K, for perfectly ordered crystals, without zero-point energy, spin–orbit coupling or a Hubbard U.", "caveats": ["The ground state's runs didn't search the filling of the open d or f shell, so a state of lower energy, perhaps with a gap, may have been missed."]}, "caution": "Some of these results are doubtful; see the notes after them.", "values": {"volume_Å3_per_atom": 17.32, "density_g_per_cm3": 3.95, "formation_energy_eV_per_atom": -0.752, "band_gap_eV": 0.0, "magnetic_order": "ferrimagnetic", "net_spin_moment_μB_per_formula_unit": 2.0, "largest_atomic_spin_moment_μB": 2.9}, "structure": {"origin_choice": 2, "cell": {"a": 9.899}, "sites": [["Fe", "8a", 0.125, 0.125, 0.125], ["Cr", "16d", 0.5, 0.5, 0.5], ["S", "32e", 0.2568, 0.2568, 0.2568]], "relaxed_in": "PBE+D3", "starting_structure": "a measured one from the Crystallography Open Database", "before_relaxation": {"space_group": "Fd-3m", "origin_choice": 2, "cell": {"a": 9.998}, "sites": [["Fe", "8a", 0.125, 0.125, 0.125], ["Cr", "16d", 0.5, 0.5, 0.5], ["S", "32e", 0.258, 0.258, 0.258]]}}, "measured": ["Measured at an unlisted temperature: a = 9.998 Å (Riedel et al., Journal of Solid State Chemistry, 1981; COD 9012149). The relaxed volume is 2.9% smaller. In the measured cell, the relaxed fractional coordinates put every atom within 0.03 Å of its measured place."], "notes_on_the_results": {"notes": ["Relaxed FeCr₂S₄: space group Fd-3m, 14 atoms in the primitive cell, 17.32 Å³ per atom, 3.95 g/cm³", "Neighbours: Fe has 4 S at 2.26 Å [FeS₄ tetrahedron]. Cr has 6 S at 2.41 Å [CrS₆ octahedron, angles 87 to 93°]. S has 1 Fe at 2.26 Å and 3 Cr at 2.41 Å. The shortest Cr–Cr distance is 3.50 Å.", "Formation energy: −0.752 eV per atom, from ferromagnetic bcc Fe (space group Im-3m), antiferromagnetic bcc Cr (space group Im-3m) and orthorhombic S₈ (space group Fddd).", "D3's coefficients for Cr aren't steady in this crystal. As its lengths go from 85% to 102%, their change moves D3's energy by 120 meV per atom, by the program s-dftd3. In our tests of HSE06+D3, crystals in which it moved by over 8 meV per atom typically came out 2% larger in volume than in r²SCAN+rVV10, and others 3% smaller. So this cell and its energy may be false.", "Magnetism: ferrimagnetic, with a net moment of 2.00 μB per formula unit (μ₀M = 0.193 T). Spins are parallel out to 3.50 Å, and opposed in all of the Cr–Fe pairs at 4.10 Å and in none of the Fe–Fe pairs at 4.29 Å. The moments within atomic spheres, whose radii are about 0.4 of each atom's shortest bond and so grow with it, are Fe −2.90, Cr 2.55, S −0.10 μB.", "This is the lowest state found from 18 collinear starts. On the structure relaxed from parallel spins, rougher runs with fewer k-points give the states these energies in meV per Fe or Cr atom, by the share of pairs that are opposed: this order (none of Cr–Cr at 3.51 Å and all of Cr–Fe at 4.11 Å), −155; half of Cr–Cr at 3.51 Å and 3/4 of Cr–Fe at 4.11 Å, −120; none of Cr–Cr at 3.51 Å and half of Cr–Fe at 4.11 Å, −104; parallel, 0. With each relaxed and with the full k-points, this state lies 157 meV per Fe or Cr atom below parallel spins. The list leaves out further states, from −100 up.", "Band gap (PBE+D3): none, so it is a metal. The density of states at the Fermi level, averaged over about 0.1 eV, is 0.51 per eV per atom. Its spin polarisation is 98%, in favour of the majority spin. It is on the verge of being a half-metal, and isn't counted as one: the minority spin has a gap of 0.21 eV, with the Fermi level within 0.05 eV of its lower edge."], "on_the_method": {"caveats": ["D3's coefficients for Cr aren't steady in this crystal. As its lengths go from 85% to 102%, their change moves D3's energy by 120 meV per atom, by the program s-dftd3. In our tests of HSE06+D3, crystals in which it moved by over 8 meV per atom typically came out 2% larger in volume than in r²SCAN+rVV10, and others 3% smaller. So this cell and its energy may be false.", "D3's coefficients change steeply with this crystal's size, which may have given it a false cell, energy, modulus or magnetic order."]}}, "run_times": {"this_calculation": ["PBE+D3 single point, 22 runs (14 atoms): from 6 s (5×5×5 k-mesh, light settings) to 29 s (4×4×4 k-mesh, spin-polarised, light settings) on 4 vCPUs (AMD EPYC), summing to 4.5 min.", "PBE+D3 single point (28 atoms, 64 k-points, spin-polarised, light settings): 14 s on 16 vCPUs (AMD EPYC).", "PBE+D3 relaxation, 5 runs (14 atoms, spin-polarised): from 7 s (6×6×6 k-mesh, 5 steps) to 88 s (196 k-points, 8 steps) on 16 vCPUs, summing to 2.1 min.", "PBE+D3 single point with band energies (14 atoms, 7×7×7 k-mesh, bands at 45 k-points, spin-polarised): 6 s on 16 vCPUs (AMD EPYC).", "PBE+D3 single point with band energies, 2 runs (14 atoms, 7×7×7 k-mesh, bands at 2 k-points, spin-polarised): 16 to 18 s each on 4 vCPUs (AMD EPYC).", "s-dftd3, D3 dispersion energies at several volumes (14 atoms): 1 s on 4 vCPUs (AMD EPYC).", "Together these used 59 vCPU-minutes."]}}